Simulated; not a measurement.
{"formula": "Rh7Sn3", "space_group": "C2/m", "property": "optical response and colour of a metal", "method": {"name": "r²SCAN", "program": "dft", "known_error": "In our tests on 21 metals, its reflectance near 633 nm missed the measured one by 4 percentage points in the median, but by 19 to 28 in copper, TiN and AuAl₂, and in an earlier test by 38 in VN."}, "notes": ["The spectrum is that of independent particles, without local fields or spin–orbit coupling. The free electrons' damping isn't calculated, but taken as 0.1 eV. The transitions between bands are smeared by 0.1 eV, and their lifetimes, which would smooth peaks and dips, are left out.", "A reflectance is a flat surface's at normal incidence, and the colour is that of its mirror reflection in daylight. They and ε are means over polarisations. The film is free-standing and has that mean ε, and the sunlight is AM1.5G. The sphere is far smaller than the wavelength, and a value for a range is a mean over photon energy.", "The lowest plasmon is taken as the first energy at which ε₁ rises through zero with an ε₂ under 2, or under 5 if that zero is sharp. The strongest peak of energy loss can lie far higher. Over 8 eV ε₁ often grazes zero, so the plasmon can be many eV wide, and another zero could have counted. Its energy hasn't been tested against measurement."], "structure": {"cell": {"a": 14.252, "b": 4.043, "c": 5.57, "beta": 105.65}, "sites": [["Rh", "2a", 0, 0, 0], ["Rh", "4i", 0.2036, 0, 0.6193], ["Rh", "4i", 0.3939, 0, 0.1813], ["Rh", "4i", 0.4043, 0, 0.6814], ["Sn", "2c", 0, 0, 0.5], ["Sn", "4i", 0.1915, 0, 0.1293]], "relaxed_in": "r²SCAN", "starting_structure": "a calculated one from the Alexandria database"}, "values": {"unscreened_plasma_energy_of_free_electrons_eV": 2.81, "least_unscreened_plasma_energy_over_polarisations_eV": 2.43, "polarisation_of_plasmon_and_onset": "in the direction in which the crystal conducts best", "lowest_plasmon_eV": 17.59, "interband_onset_eV": null, "reflectance_percent": {"450 nm": 61, "550 nm": 64, "633 nm": 64, "650 nm": 64}, "permittivity_at_633_nm": {"ε1": -6.0, "ε2": 31}, "interband_ε2": {"0.5 eV": 67, "0.75 eV": 66, "1 eV": 56, "1.25 eV": 47, "1.5 eV": 42, "2 eV": 30, "3 eV": 13, "5 eV": 7.2}, "plasmonic_quality_−ε1/ε2_at_633_nm": 0.19, "colour_CIELAB": {"L*": 84, "a*": -1, "b*": 2, "C*": 3}, "sunlight_absorbed_by_an_opaque_piece_percent": 36, "daylight_through_a_10_nm_film_percent": 15, "width_of_hyperbolic_range_eV": 0.0, "absorption_of_a_small_sphere_in_water_um2_per_um3": {"400 to 700 nm": 13, "700 to 1350 nm": 3.2}, "mean_interband_ε2_from_800_to_2500_nm": 55}, "ground_state": {"method": "r²SCAN", "program": "dft", "energy_above_hull_meV_per_atom": 30, "magnetic_order": "none"}, "notes_on_the_results": {"notes": ["The free electrons' plasma energy is 2.81 eV (3.0 at 6° from c, 2.9 along b and 2.4 nearly perpendicular to the bc plane). The plasmon is given for light polarised in the direction in which the crystal conducts best. That polarisation's ε₁ first rises through zero at 0.41 eV, but with an ε₂ of 70 that is too damped to count as a plasmon. The lowest zero that is sharp, or has little loss, is the plasmon at 17.59 eV.", "For light polarised in the direction in which the crystal conducts best, the ε₂ of the transitions between bands is already over 1 at 0.3 eV, the lowest energy that is looked at, so no onset is given. A clear window, in which it stays under 1 just above the plasmon, is looked for only where the plasmon lies under 5 eV.", "At 633 nm, by axis, ε is −15 + 30i at 35° from a, −4.1 + 29i along b and 1.1 + 33i at 20° from c. Depending on the polarisation, the reflectance runs from 61 to 70%, a contrast of 9 points.", "The absorption of a small sphere of it in water has no strong, clear peak between 0.5 and 5 eV, but rises to 61 μm² per μm³ by 5 eV. The sphere's plasmon needs ε₁ near −3.5 and a small ε₂.", "From 1.19 eV to 2.08 eV, ε₁ is negative for one polarisation and positive for another, and that is the widest of several such stretches. But to count as hyperbolic it has to be larger in size than ε₂ in both, and no such range is 0.05 eV wide. Within that stretch it comes nearest at 1.60 eV, where ε is −7.9 + 45i at 42° from a and 6.2 + 37i at 27° from c."]}, "run_times": {"this_property": ["r²SCAN single point with independent-particle optics (10 atoms, 392 k-points, 196-point k-mesh for the optics, 165 bands, k·p interpolation between the k-points): 2.5 min on 4 vCPUs (AMD EPYC)."]}}